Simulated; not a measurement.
{"formula": "K2SO4", "space_group": "Pnma", "property": "relaxed structure and ground state", "method": {"name": "r²SCAN+rVV10", "program": "dft", "in_general": "The crystal is relaxed with density functional theory in a plane-wave PAW code, using r²SCAN+rVV10, with spin. That is r²SCAN, a meta-GGA functional, with the nonlocal rVV10 term for dispersion forces. DFT starts from a learned potential's guess (PET-MAD or PET-OMat) where that lies near the starting structure, and from the starting structure too where the guess goes far. A few collinear magnetic orders are tried wherever a moment survives, and the relaxation keeps the starting symmetry unless such an order lowers it. All this is at 0 K, for perfectly ordered crystals, without zero-point energy, spin–orbit coupling or a Hubbard U."}, "structure": {"cell": {"a": 7.399, "b": 5.678, "c": 9.939}, "sites": [["K", "4c", 0.0136, 0.25, 0.2005], ["K", "4c", 0.3306, 0.25, 0.9088], ["S", "4c", 0.266, 0.25, 0.5797], ["O", "4c", 0.2017, 0.25, 0.4378], ["O", "4c", 0.4656, 0.25, 0.5851], ["O", "8d", 0.1947, 0.0366, 0.648]], "relaxed_in": "r²SCAN+rVV10", "starting_structure": "a measured one from the Crystallography Open Database", "before_relaxation": {"space_group": "Pnma", "cell": {"a": 7.478, "b": 5.77, "c": 10.071}, "sites": [["K", "4c", 0.0109, 0.25, 0.2045], ["K", "4c", 0.326, 0.25, 0.9106], ["S", "4c", 0.267, 0.25, 0.5801], ["O", "4c", 0.2024, 0.25, 0.4415], ["O", "4c", 0.4632, 0.25, 0.5838], ["O", "8d", 0.1983, 0.0412, 0.6478]]}}, "values": {"volume_Å3_per_atom": 14.91, "density_g_per_cm3": 2.77, "formation_energy_eV_per_atom": -2.098, "cohesive_energy_eV_per_atom": 4.43, "band_gap_eV": 6.37, "least_direct_gap_eV": 6.37, "magnetic_order": "none"}, "measured": ["Measured at 296 K: a = 7.478 Å, b = 5.770 Å and c = 10.071 Å (Ojima et al., Acta Crystallographica B, 1995; COD 2101318). The relaxed volume is 3.9% smaller. In the measured cell, the relaxed fractional coordinates put every atom within 0.05 Å of its measured place."], "notes_on_the_results": {"notes": ["Relaxed K₂SO₄: space group Pnma, 28 atoms in the primitive cell, 14.91 Å³ per atom, 2.77 g/cm³", "Neighbours: K1 has 9 O at 2.69 to 3.07 Å. K2 has 10 O at 2.70 to 3.14 Å [1 more O at 3.37 Å]. S has 4 O (1 at 1.48 and 3 at 1.49 Å). O1 has 1 S at 1.49 Å and 5 K at 2.69 to 3.14 Å. O2 has 1 S at 1.48 Å and 4 K (1 at 2.70, 1 at 2.86 and 2 at 3.07 Å). O3 has 1 S at 1.49 Å and 5 K at 2.70 to 3.03 Å. The shortest K–S distance is 3.22 Å and K–K 3.70 Å.", "Formation energy: −2.098 eV per atom, from bcc K (space group Im-3m), orthorhombic S₈ (space group Fddd) and O₂ molecules.", "Magnetism: no moments survive from a start with parallel spins.", "Band gap (r²SCAN+rVV10): 6.37 eV, direct, at Γ."]}, "run_times": {"this_calculation": ["r²SCAN+rVV10 single point, 2 runs (28 atoms): 8 s (90 k-points) and 16 s (24 k-points, spin-polarised) on 16 vCPUs (AMD EPYC).", "r²SCAN+rVV10 relaxation (28 atoms, 24 k-points, 7 steps): 39 s on 16 vCPUs (AMD EPYC).", "r²SCAN+rVV10 single point with band energies, 2 runs (28 atoms, 24 k-points): 7 s (bands at 14 k-points) and 13 s (bands at 57 k-points) on 16 vCPUs (AMD EPYC).", "Together these used 22 vCPU-minutes."]}}